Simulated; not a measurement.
{"material": "amorphous SiO₂/largely crystalline HfO₂ with an oxide layer of Ho, at 3.6×10¹⁴ cations/cm²", "family": "thinner and thicker dipole layers between amorphous silica and largely crystalline hafnia", "design": {"dopant": "Ho", "codopant": null, "share": 50, "cations": 4}, "added_cations_1e14_per_cm2": {"Ho": 3.63}, "method": "Learned potentials made this structure. NEP89 quenched the two films, and PET-MAD relaxed them, and then, with every mass set to 25 u, melted the middle of the stack at 5000 K, held it at 3200 K for 4.5 ps, cooled it to 1400 K in 9 ps and then to 100 K, and relaxed it. r²SCAN in our DFT code at 500 eV (PAW, Γ point, dipole correction) then relaxed it for up to 12 steps, towards 0.12 eV/Å. Atoms tagged 0 stayed where the potentials put them, and those tagged 2 moved as one body. The undoped stacks' and crystalline oxides' values were calculated beforehand in our DFT code, with the same PAW files. A threshold shift is the vacuum step of a blank, which is the same stack with a layer of HfO₂, less this stack's. The learned potential is poor for open 4f shells, so it melted Y in place of Ho, and only the DFT relaxation tells the two apart. There Ho is trivalent, with its 4f electrons held in the core, so their levels are left out of the gap. The blank's layer has as many cations as this one. What HSE06 adds to the blank is taken from a blank with eight. No cell was tested for whether bonds still join the silica to the hafnia.", "check_against_measurements": "At this dose the method failed its check. With La, Al and Y, mean shifts from the blank were 0.165 V off, where predicting no shift gives 0.166, though the three came out in the measured order. From the stack with no layer, which wasn't the check's zero, they were 0.05 V off. The measured values were interpolated or scaled from other doses, and the other elements and quantities are unchecked at this one. No measured shift was compared for Ho.", "limits": "There is no silicon channel, gate metal or fixed charge, and the layer was put at the interface by hand. The potentials have no explicit long-range electrostatics. PET-MAD's energies favour large dipoles more than r²SCAN's do, so it probably exaggerates differences between layers. The slab's free faces can set its gap. The melt's height is fixed by an assumed volume for each oxide, which the added thickness mostly repeats.", "note": "This is one small glass. Its step scatters from glass to glass by 0.6 to 1.2 V, depending on the layer, so only the mean of many is a prediction. A state's shares are as our DFT code divides it among the atoms, and another division would give other shares.", "caution": "Some of these results are doubtful; see the notes after them.", "zero_of_the_shifts": "The blank only adds HfO₂ to HfO₂, which should shift nothing, yet its vacuum step lies 0.21 ± 0.05 V from that of the stack with no layer, for an unknown cause. So the zero of these shifts is unsure by about that much, and those from the blank were mostly more negative than the measured ones. This layer's mean shift is negative from the blank and positive from the stack with no layer, so the calculation doesn't show which way it moves a threshold.", "threshold_shift_of_all_cells_V": {"mean": -0.063, "standard_error": 0.062, "cells": 128, "mean_from_the_stack_with_no_layer": 0.15}, "r2SCAN": {"vacuum_step_hafnia_less_silica_eV": 0.003, "slab_gap_eV": 3.95, "highest_filled_state_shares": {"O": 0.95, "Si": 0.0, "Hf": 0.05, "Ho": 0.0}, "lowest_empty_state_shares": {"O": 0.62, "Si": 0.16, "Hf": 0.15, "Ho": 0.07}, "threshold_shift_V": -0.81, "largest_force_left_eV_per_angstrom": 0.444, "dopants": {"Ho": {"effective_coordination_number": 4.57, "oxygen_bond_angstrom": 2.216, "share_of_its_oxygens_on_Si": 0.5, "share_of_its_oxygens_on_Hf": 0.81}}, "Si_O_Si_bridges": 41, "oxygens_on_one_Si": 14, "O_O_bonds": 0}, "HSE06_on_that_structure": {"vacuum_step_hafnia_less_silica_eV": -0.049, "slab_gap_eV": 4.966}, "structure_from_the_learned_potentials": {"cell_angstrom": [10.5, 10.5, 28.0], "elements": "O Si Si O O Si Si O O Si O O Si O O O O O Si O O O O O O O O O Si O O Si O O O Si Si O O O Si O O O Si O O Si O O Si Si Si O Si O O O O Si O O Si Si Si O Si Si O O O O Hf Hf O Hf Hf O O O Hf Hf O O O O O O O O O O Hf O O O Hf Hf Hf O O O O O O Hf O Hf O O O O O O O O O Hf Hf Hf O O O Hf O O O Hf O O Hf Hf Hf O O Hf O O Hf O O Hf O Hf O O Ho O Ho Ho O O O Ho", "tags": "1000101111101001001100001010101011101111000010000101110001101010001001101211121122121222121222211212211122211212112222212111111212112122221111221111111111", "positions_angstrom": [[10.354, 0.298, 9.95], [2.773, 7.508, 6.352], [5.548, 6.995, 7.156], [3.584, 1.217, 8.097], [2.282, 1.36, 10.435], [3.217, 6.475, 8.863], [10.286, 4.566, 10.753], [9.943, 1.108, 14.847], [4.502, 10.471, 10.142], [5.833, 10.4, 11.061], [7.568, 2.579, 9.559], [2.497, 7.604, 7.952], [9.859, 0.774, 16.455], [8.548, 8.969, 6.194], [0.393, 4.509, 6.931], [9.867, 8.306, 13.374], [6.854, 7.806, 7.668], [10.115, 5.268, 9.294], [3.737, 1.327, 9.697], [5.906, 8.937, 11.729], [9.142, 8.653, 8.765], [6.147, 5.694, 6.395], [2.276, 0.732, 5.965], [8.913, 0.657, 7.732], [0.202, 0.882, 12.261], [10.33, 0.14, 5.587], [0.325, 3.025, 10.586], [8.212, 4.478, 7.638], [0.696, 1.44, 10.825], [4.796, 1.503, 5.815], [8.941, 4.449, 11.625], [2.027, 4.667, 6.885], [2.955, 6.744, 10.435], [0.002, 7.747, 18.598], [4.754, 2.534, 10.134], [0.05, 9.358, 9.185], [6.091, 3.369, 9.714], [1.641, 10.355, 14.236], [6.21, 8.623, 16.413], [3.159, 9.771, 18.977], [6.69, 4.342, 7.096], [7.545, 0.778, 5.471], [4.416, 7.71, 6.2], [2.776, 3.269, 6.475], [5.474, 1.482, 13.833], [5.593, 3.934, 8.238], [2.401, 5.958, 5.917], [9.656, 5.201, 7.747], [9.346, 6.672, 7.136], [6.978, 5.37, 13.287], [8.824, 0.057, 6.2], [0.69, 1.16, 13.801], [1.471, 7.168, 11.108], [0.692, 8.218, 10.156], [1.202, 10.078, 6.292], [2.55, 5.073, 8.373], [4.798, 6.534, 8.517], [0.771, 5.726, 11.442], [6.4, 4.524, 10.804], [6.364, 1.635, 6.228], [4.515, 7.996, 14.523], [6.475, 1.238, 7.81], [7.535, 5.275, 11.755], [3.366, 1.736, 6.582], [7.773, 1.135, 8.794], [0.888, 9.844, 7.883], [5.78, 8.974, 14.904], [8.456, 7.984, 7.46], [6.737, 3.186, 5.983], [5.714, 1.029, 12.252], [7.247, 0.102, 10.093], [1.851, 8.677, 5.699], [5.252, 5.201, 17.725], [5.028, 2.204, 22.103], [10.216, 10.165, 18.959], [8.625, 8.967, 18.394], [4.927, 9.109, 18.127], [3.277, 1.055, 22.527], [4.149, 2.284, 14.432], [7.812, 6.766, 11.238], [3.275, 10.121, 21.0], [6.78, 10.12, 20.998], [2.96, 2.046, 18.386], [5.028, 3.457, 20.521], [7.114, 8.363, 14.122], [6.78, 8.747, 22.468], [10.278, 8.746, 22.479], [8.539, 8.709, 20.516], [3.58, 4.604, 18.807], [3.275, 6.308, 22.528], [8.311, 7.175, 17.511], [5.028, 0.732, 20.712], [10.275, 4.866, 21.004], [8.527, 5.985, 20.708], [6.779, 1.055, 22.526], [0.935, 0.389, 16.899], [8.022, 3.141, 18.451], [5.027, 7.454, 22.1], [3.065, 7.06, 16.211], [1.519, 8.708, 20.516], [8.53, 3.459, 20.519], [6.776, 9.591, 18.894], [5.453, 0.031, 14.611], [1.406, 2.574, 13.691], [1.527, 0.736, 20.711], [3.274, 4.868, 21.006], [5.026, 5.982, 20.713], [1.839, 3.749, 18.181], [5.778, 3.239, 17.275], [6.779, 3.496, 22.474], [1.03, 7.992, 16.286], [8.53, 0.735, 20.708], [2.223, 6.574, 14.418], [9.543, 6.115, 15.498], [1.526, 3.457, 20.524], [3.273, 8.748, 22.468], [6.777, 6.307, 22.527], [8.53, 2.202, 22.102], [6.777, 4.868, 21.003], [7.817, 7.004, 15.608], [5.028, 8.707, 20.516], [1.811, 5.684, 17.176], [4.275, 4.995, 13.247], [5.703, 4.347, 14.529], [2.071, 7.968, 12.367], [6.6, 2.595, 14.155], [6.92, 4.871, 18.872], [8.529, 7.454, 22.099], [1.942, 3.091, 16.327], [10.273, 3.494, 22.478], [10.367, 6.261, 17.328], [4.965, 2.074, 18.675], [1.524, 7.455, 22.101], [3.208, 9.069, 16.662], [10.274, 6.303, 22.529], [10.278, 10.116, 21.002], [10.277, 1.051, 22.529], [1.525, 5.983, 20.713], [1.061, 8.38, 14.217], [8.978, 9.915, 16.643], [10.286, 4.566, 18.565], [1.353, 9.245, 18.15], [3.277, 3.497, 22.479], [1.526, 2.201, 22.106], [4.898, 0.541, 17.413], [4.499, 7.087, 17.785], [8.119, 8.589, 12.136], [6.626, 5.507, 15.99], [4.178, 7.046, 12.646], [2.466, 4.196, 14.527], [4.149, 5.106, 15.902], [6.91, 1.825, 19.189], [9.202, 2.043, 17.248], [3.01, 1.021, 16.237]]}, "structure_after_r2SCAN": {"cell_angstrom": [10.5, 10.5, 28.0], "elements": "O Si Si O O Si Si O O Si O O Si O O O O O Si O O O O O O O O O Si O O Si O O O Si Si O O O Si O O O Si O O Si O O Si Si Si O Si O O O O Si O O Si Si Si O Si Si O O O O Hf Hf O Hf Hf O O O Hf Hf O O O O O O O O O O Hf O O O Hf Hf Hf O O O O O O Hf O Hf O O O O O O O O O Hf Hf Hf O O O Hf O O O Hf O O Hf Hf Hf O O Hf O O Hf O O Hf O Hf O O Ho O Ho Ho O O O Ho", "tags": "1000101111101001001100001010101011101111000010000101110001101010001001101211121122121222121222211212211122211212112222212111111212112122221111221111111111", "positions_angstrom": [[10.406, 0.264, 9.996], [2.773, 7.508, 6.352], [5.548, 6.995, 7.156], [3.584, 1.217, 8.097], [2.375, 1.278, 10.4], [3.217, 6.475, 8.863], [10.378, 4.502, 10.692], [10.643, 1.423, 14.88], [4.664, 10.503, 10.152], [6.021, 10.421, 11.046], [7.576, 2.584, 9.534], [2.497, 7.604, 7.952], [10.747, 0.993, 16.448], [8.548, 8.969, 6.194], [0.393, 4.509, 6.931], [9.88, 8.051, 13.495], [6.854, 7.806, 7.668], [10.115, 5.268, 9.294], [3.832, 1.314, 9.694], [6.166, 8.975, 11.698], [9.142, 8.653, 8.765], [6.147, 5.694, 6.395], [2.276, 0.732, 5.965], [8.913, 0.657, 7.732], [0.402, 0.975, 12.278], [10.33, 0.14, 5.587], [0.458, 2.993, 10.472], [8.212, 4.478, 7.638], [0.809, 1.423, 10.801], [4.796, 1.503, 5.815], [9.038, 4.341, 11.536], [2.027, 4.667, 6.885], [2.991, 6.736, 10.425], [0.767, 7.894, 18.558], [4.777, 2.571, 10.138], [0.05, 9.358, 9.185], [6.123, 3.394, 9.723], [1.72, 10.009, 14.018], [6.811, 8.776, 16.27], [3.985, 10.016, 18.862], [6.69, 4.342, 7.096], [7.545, 0.778, 5.471], [4.416, 7.71, 6.2], [2.776, 3.269, 6.475], [5.982, 1.567, 13.758], [5.593, 3.934, 8.238], [2.401, 5.958, 5.917], [9.656, 5.201, 7.747], [9.346, 6.672, 7.136], [7.404, 5.468, 13.238], [8.824, 0.057, 6.2], [1.202, 1.046, 13.711], [1.497, 7.112, 11.079], [0.681, 8.182, 10.155], [1.202, 10.078, 6.292], [2.55, 5.073, 8.373], [4.798, 6.534, 8.517], [0.851, 5.648, 11.395], [6.492, 4.544, 10.796], [6.364, 1.635, 6.228], [4.954, 8.053, 14.461], [6.475, 1.238, 7.81], [7.712, 5.275, 11.662], [3.366, 1.736, 6.582], [7.773, 1.135, 8.794], [0.888, 9.844, 7.883], [6.23, 9.035, 14.796], [8.456, 7.984, 7.46], [6.737, 3.186, 5.983], [6.003, 1.113, 12.167], [7.386, 0.091, 10.035], [1.851, 8.677, 5.699], [6.047, 5.474, 17.564], [5.899, 2.406, 21.981], [11.08, 10.346, 18.838], [9.465, 9.154, 18.262], [5.746, 9.308, 18.035], [4.148, 1.257, 22.405], [4.749, 2.415, 14.464], [8.016, 6.714, 11.007], [4.146, 10.323, 20.878], [7.652, 10.322, 20.876], [3.835, 2.267, 18.325], [5.899, 3.659, 20.399], [7.471, 8.408, 13.936], [7.651, 8.949, 22.346], [11.149, 8.948, 22.357], [9.41, 8.911, 20.394], [4.416, 4.812, 18.711], [4.147, 6.51, 22.406], [9.156, 7.47, 17.145], [5.899, 0.934, 20.59], [11.146, 5.068, 20.882], [9.398, 6.186, 20.586], [7.65, 1.257, 22.404], [1.801, 0.491, 16.771], [9.142, 3.437, 18.403], [5.898, 7.656, 21.978], [3.784, 7.233, 16.111], [2.391, 8.91, 20.394], [9.401, 3.661, 20.397], [7.627, 9.76, 18.765], [5.912, 0.108, 14.519], [2.233, 2.264, 13.536], [2.398, 0.937, 20.589], [4.146, 5.07, 20.884], [5.898, 6.184, 20.591], [2.681, 3.933, 18.119], [6.153, 3.51, 16.86], [7.65, 3.698, 22.352], [1.768, 8.102, 16.267], [9.401, 0.937, 20.586], [2.772, 6.545, 14.338], [10.486, 6.359, 15.282], [2.398, 3.659, 20.402], [4.145, 8.949, 22.346], [7.649, 6.508, 22.405], [9.401, 2.404, 21.98], [7.649, 5.07, 20.881], [8.62, 7.154, 15.259], [5.9, 8.909, 20.394], [2.557, 5.839, 17.144], [4.77, 4.96, 13.242], [6.268, 4.4, 14.589], [2.072, 7.848, 12.362], [7.148, 2.648, 13.989], [7.732, 4.966, 18.66], [9.4, 7.656, 21.977], [2.678, 3.207, 16.286], [11.144, 3.696, 22.356], [11.15, 6.466, 17.237], [5.886, 2.393, 18.477], [2.395, 7.657, 21.978], [3.961, 9.257, 16.603], [11.146, 6.505, 22.406], [11.149, 10.318, 20.88], [11.149, 1.253, 22.407], [2.396, 6.185, 20.59], [1.198, 8.069, 14.246], [9.772, 10.206, 16.599], [11.053, 4.782, 18.521], [2.202, 9.376, 18.077], [4.149, 3.699, 22.357], [2.398, 2.403, 21.984], [5.761, 0.749, 17.372], [5.181, 7.282, 17.723], [8.32, 8.509, 11.956], [7.417, 5.674, 15.835], [4.261, 6.953, 12.774], [3.062, 4.046, 14.398], [4.834, 5.416, 15.806], [7.842, 2.13, 18.775], [10.35, 2.308, 17.306], [3.844, 1.202, 16.332]]}, "notes_on_the_results": {"known_limit": "Where our DFT code holds a lanthanide's 4f shell in the core, it uses pslibrary's PAW files with an added f projector. That projector was set by agreement with VASP, so a repeat in VASP isn't wholly independent. "}, "run_times": ["melt and quench of 2 cells with the learned potential PET-MAD, 64 runs (154 atoms): 1,901 to 5,498 s each on 4 vCPUs (AMD EPYC, Intel Xeon).", "r²SCAN relaxation in our DFT code, 128 runs (154 atoms): 103 to 530 s each on 16 vCPUs (AMD EPYC, Intel Xeon).", "HSE06 single point in our DFT code, 4 runs (154 atoms): 610 to 1,066 s each on 16 vCPUs (AMD EPYC, Intel Xeon)."]}